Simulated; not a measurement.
{"material": "TaRu on GaAs(110)", "family": "metallic compounds on III–V and II–VI semiconductors", "design": {"semiconductor": "GaAs", "face": "(110)", "contact": "TaRu"}, "name": "TaRu on GaAs(110)", "semiconductor": "GaAs", "semiconductor_face": "(110)", "contact": "TaRu", "contact_structure": "relaxed from COD 1523017", "contact_space_group": "P4/mmm", "spin": "none, so any magnetic order is left out", "terminating_element": null, "segregated_element": null, "method": "Periodic cells of alternating semiconductor and contact, each with two interfaces and its own orientation of the contact, which takes the strain. The learned potential PET-MAD chose each cell's endings and arrangement. Our DFT code then relaxed all but the semiconductor's middle in r²SCAN (PAW, 480 eV). A barrier joins r²SCAN's Fermi level to the bulk's HSE06 band edges through the electrostatic potential in that middle, with spin–orbit coupling in the valence edge. It and the interface energy are means of the cell's two interfaces. The interface energy is against the bulk semiconductor and the strained contact, whose strain energy is the learned potential's, at the chemical potentials given, which are in the middle of any range that is left free, and against the pure element for any added atoms. That with no reservoir has each cell at the potentials that favour it least, of those that the two crystals allow. A relaxation has settled once its forces are under 0.12 eV/Å and the next step promises under 0.03 eV, or once they are under 0.35 eV/Å and two steps have gained under 0.03 eV.", "check_against_measurements": {"summary": "This method failed its comparison with measurements on such contacts. Against 47 published barriers of cleanly laid contacts on III–V crystals, nearly all pure metals and two on an antimony-covered face, it was 0.30 eV off (root mean square), and 0.19 eV too low on average. The difference between two contacts on one crystal was 0.22 eV off, which is worse than the 0.17 eV of predicting none, though the difference between two semiconductors under one metal did beat that. These compounds, the ordered alloys and interface energies are unchecked. So these values are this method's, and aren't known to be a real contact's.", "properties": {}}, "notes": ["arsenic's chemical potential is against its layers as r²SCAN relaxed them, which lie much further apart than in grey arsenic", "every interface is clean and at 0 K; the search lets the outer 3 to 4 Å of each crystal mix, which for a reactive metal can take up most or all of the contact, as that may be only 11 Å thick", "the search is short and can miss the lowest arrangement, and the barriers have no image lowering or band bending", "the k-mesh is shifted to leave out the zone's centre, so states at a band's very edge aren't sampled; a negative barrier means that the Fermi level lies in the band, and its size is rough", "VASP supplied the band edges' small steps from the k-mesh to the true extrema, and the spin–orbit shift"], "caution": "Some of these results are doubtful; see the notes after them.", "electron_barrier_eV": 0.61, "hole_barrier_eV": 0.62, "hse06_band_gap_eV": 1.23, "interface_energy_J_per_m2": 0.66, "interface_energy_with_no_reservoir_J_per_m2": 0.96, "values_are": "means over the cells", "cells_without_a_result": 0, "barrier_standard_error_eV": 0.07, "barrier_standard_error_is": "from the 0.14 eV by which such a contact's cells usually scatter", "chemical_potentials_against_the_elements_eV": {"Ga": -0.45, "As": -0.45, "Ta": -0.35, "Ru": -0.35}, "cells": [{"contact_face": "(100)", "contact_strains_percent": [1.3, -3.3], "area_angstrom2": 90.9, "formula": "As60Ga60Ru45Ta36", "electron_barrier_eV": 0.62, "hole_barrier_eV": 0.61, "interface_energy_J_per_m2": 0.51, "k_mesh": [4, 4, 1], "largest_force_eV_per_angstrom": 0.083, "relaxation_settled": true, "thickest_mixed_layer_angstrom": 0.0, "contact_atoms": 81, "contact_atoms_over_3.6_angstrom_from_the_semiconductors": 45, "structure_from_the_learned_potential": {"lattice_angstrom": [[8.019, 5.671, 0.0], [-8.019, 5.671, 0.0], [-3.084, -1.3, 43.796]], "species": ["Ru", "Ru", "Ru", "Ru", "Ru", "Ru", "Ru", "Ru", "Ru", "Ta", "Ta", "Ta", "Ta", "Ta", "Ta", "Ta", "Ta", "Ta", "Ru", "Ru", "Ru", "Ru", "Ru", "Ru", "Ru", "Ru", "Ru", "As", "As", "Ga", "Ga", "Ga", "As", "As", "Ga", "Ga", "As", "Ga", "As", "As", "Ga", "Ga", "As", "As", "As", "As", "Ga", "As", "Ga", "Ga", "Ga", "Ga", "Ga", "Ga", "Ga", "As", "As", "As", "As", "Ga", "As", "Ga", "As", "Ga", "As", "Ga", "As", "Ga", "As", "Ga", "As", "Ga", "As", "Ga", "As", "Ga", "As", "Ga", "As", "Ga", "As", "Ga", "As", "Ga", "As", "Ga", "As", "Ga", "As", "Ga", "As", "Ga", "As", "Ga", "As", "Ga", "As", "Ga", "As", "Ga", "As", "Ga", "As", "Ga", "As", "Ga", "As", "Ga", "As", "Ga", "As", "Ga", "As", "Ga", "As", "As", "As", "As", "As", "Ga", "Ga", "Ga", "Ga", "Ga", "Ga", "Ga", "As", "Ga", "As", "As", "As", "As", "Ga", "Ga", "As", "As", "Ga", "As", "Ga", "Ga", "As", "As", "Ga", "Ga", "Ga", "As", "As", "Ru", "Ru", "Ru", "Ru", "Ru", "Ru", "Ru", "Ru", "Ru", "Ta", "Ta", "Ta", "Ta", "Ta", "Ta", "Ta", "Ta", "Ta", "Ru", "Ru", "Ru", "Ru", "Ru", "Ru", "Ru", "Ru", "Ru", "Ta", "Ta", "Ta", "Ta", "Ta", "Ta", "Ta", "Ta", "Ta", "Ru", "Ru", "Ru", "Ru", "Ru", "Ru", "Ru", "Ru", "Ru", "Ta", "Ta", "Ta", "Ta", "Ta", "Ta", "Ta", "Ta", "Ta"], "cartesian_positions_angstrom": [[-1.783, 4.879, -18.851], [-0.302, 2.074, -18.854], [-3.51, 7.506, -18.815], [-6.554, 5.148, -18.818], [2.73, 4.333, -18.767], [-1.01, 9.167, -18.802], [5.19, 6.04, -18.748], [0.79, 6.655, -18.737], [3.264, 8.408, -18.723], [2.114, 1.876, -17.537], [-4.148, 5.107, -17.375], [-2.338, 2.63, -17.284], [0.332, 4.362, -17.316], [-1.513, 7.006, -17.188], [7.506, 5.641, -17.156], [4.718, 3.928, -16.962], [1.265, 8.782, -16.915], [2.978, 6.34, -16.816], [-1.901, 4.762, -15.848], [2.312, 3.859, -15.854], [-6.254, 5.539, -15.86], [-3.747, 7.221, -15.852], [-0.094, 2.207, -15.826], [3.734, 8.724, -15.768], [5.501, 6.23, -15.752], [-1.065, 9.1, -15.795], [0.481, 6.461, -15.737], [-2.199, 2.56, -14.323], [2.077, 1.891, -14.313], [0.26, 4.415, -14.32], [-4.099, 5.146, -14.318], [-0.466, 11.178, -14.304], [2.256, 7.364, -14.242], [-1.599, 7.106, -14.272], [3.766, 5.217, -14.229], [-1.92, 8.442, -12.081], [-0.033, 10.024, -12.114], [2.005, 8.629, -12.083], [4.033, 4.136, -12.05], [-4.04, 4.401, -11.962], [2.037, 2.715, -11.909], [-2.048, 2.979, -11.88], [0.074, 4.167, -11.916], [2.023, 7.126, -10.105], [5.987, 7.056, -10.037], [-1.978, 7.085, -10.033], [3.995, 5.638, -10.078], [-6.022, 7.025, -9.93], [-0.022, 11.317, -10.018], [0.043, 5.712, -10.011], [-3.995, 5.705, -9.932], [2.011, 8.492, -8.037], [-1.998, 2.822, -8.021], [-2.006, 8.507, -8.019], [2.0, 2.858, -7.992], [4.007, 4.26, -8.036], [-0.001, 4.263, -8.028], [-0.002, 9.909, -8.018], [-3.998, 4.231, -7.997], [-4.01, 5.671, -6.015], [2.005, 7.088, -6.015], [0.0, 0.0, -6.015], [-2.005, 7.088, -6.015], [0.0, 5.671, -6.015], [-2.005, 1.418, -6.015], [4.01, 5.671, -6.015], [2.005, 1.418, -6.015], [-2.005, 8.506, -4.01], [-4.01, 4.253, -4.01], [2.005, 2.835, -4.01], [0.0, 9.924, -4.01], [2.005, 8.506, -4.01], [0.0, 4.253, -4.01], [-2.005, 2.835, -4.01], [4.01, 4.253, -4.01], [-8.019, 5.671, -2.005], [-2.005, 7.088, -2.005], [4.01, 5.671, -2.005], [2.005, 1.418, -2.005], [-4.01, 5.671, -2.005], [2.005, 7.088, -2.005], [0.0, 5.671, -2.005], [6.015, 7.088, -2.005], [2.005, 2.835, 0.0], [0.0, 9.924, 0.0], [-2.005, 2.835, 0.0], [4.01, 4.253, 0.0], [-2.005, 8.506, 0.0], [-4.01, 4.253, 0.0], [2.005, 8.506, 0.0], [0.0, 4.253, 0.0], [4.01, 5.671, 2.005], [-6.015, 7.088, 2.005], [0.0, 5.671, 2.005], [-2.005, 1.418, 2.005], [0.0, 0.0, 2.005], [-2.005, 7.088, 2.005], [-4.01, 5.671, 2.005], [2.005, 7.088, 2.005], [-2.005, 2.835, 4.01], [4.01, 4.253, 4.01], [2.005, 8.506, 4.01], [0.0, 4.253, 4.01], [2.005, 2.835, 4.01], [0.0, 9.924, 4.01], [-2.005, 8.506, 4.01], [-4.01, 4.253, 4.01], [0.0, 5.671, 6.015], [-2.005, 1.418, 6.015], [-4.01, 5.671, 6.015], [2.005, 7.088, 6.015], [4.01, 5.671, 6.015], [-6.015, 7.088, 6.015], [0.0, 0.0, 6.015], [-2.005, 7.088, 6.015], [0.007, 4.23, 7.998], [-4.017, 4.239, 8.021], [4.007, 4.264, 8.03], [-0.008, 9.932, 8.039], [-2.014, 8.527, 7.992], [2.0, 8.508, 8.018], [2.008, 2.824, 8.021], [-2.004, 2.82, 8.039], [0.005, 5.703, 9.934], [4.043, 5.711, 10.012], [-4.039, 5.652, 10.019], [-2.018, 7.028, 9.932], [-0.021, 11.309, 10.078], [2.022, 7.083, 10.03], [-6.05, 7.058, 10.036], [6.024, 7.126, 10.108], [4.068, 4.155, 11.912], [1.944, 2.97, 11.887], [-1.976, 8.389, 11.91], [-0.039, 4.4, 11.966], [0.02, 9.807, 12.049], [-2.014, 2.957, 12.089], [-4.052, 4.352, 12.113], [2.086, 8.439, 12.071], [-0.241, 10.911, 14.221], [2.411, 7.131, 14.272], [-1.763, 1.704, 14.256], [-4.497, 5.469, 14.316], [-0.075, 5.136, 14.325], [4.256, 4.432, 14.304], [-1.928, 7.558, 14.302], [1.791, 2.539, 14.328], [4.472, 6.472, 15.743], [2.916, 9.091, 15.832], [-6.539, 6.218, 15.777], [-0.278, 3.039, 15.789], [-4.112, 7.871, 15.807], [0.274, 7.224, 15.861], [-2.236, 5.528, 15.849], [-1.7, 9.548, 15.843], [2.098, 4.754, 15.852], [6.985, 6.33, 16.857], [-2.75, 3.096, 16.931], [0.707, 9.598, 17.028], [-4.514, 5.632, 17.163], [2.488, 7.004, 17.227], [4.325, 4.368, 17.273], [1.675, 2.612, 17.31], [-0.133, 5.091, 17.384], [-1.885, 7.551, 17.435], [4.796, 6.648, 18.753], [-0.726, 2.678, 18.747], [-6.832, 6.011, 18.787], [-1.318, 9.98, 18.804], [2.993, 9.168, 18.838], [-2.501, 5.118, 18.821], [0.463, 7.533, 18.85], [-4.24, 7.748, 18.839], [2.227, 4.907, 18.858], [4.418, 4.328, 20.261], [1.584, 2.679, 20.27], [7.01, 6.344, 20.569], [2.542, 6.996, 20.371], [-0.182, 5.173, 20.276], [-2.749, 3.035, 20.389], [0.725, 9.63, 20.474], [-1.84, 7.465, 20.293], [-4.57, 5.666, 20.335], [-1.633, 9.644, 21.9], [-4.14, 7.872, 21.886], [-6.592, 6.191, 21.897], [4.582, 6.481, 21.896], [2.124, 4.796, 21.912], [-0.386, 2.988, 21.902], [3.025, 9.166, 21.923], [0.434, 7.405, 21.938], [-2.456, 5.211, 21.924], [4.31, 4.382, 23.446], [1.706, 2.603, 23.49], [7.051, 6.278, 23.424], [2.451, 7.067, 23.53], [-0.118, 5.117, 23.416], [-2.599, 2.937, 23.455], [0.668, 9.65, 23.525], [-1.88, 7.473, 23.384], [-4.494, 5.656, 23.465]]}, "structure_relaxed_in_r2scan": {"lattice_angstrom": [[8.019, 5.671, 0.0], [-8.019, 5.671, 0.0], [-3.113, -1.272, 43.785]], "species": ["Ru", "Ru", "Ru", "Ru", "Ru", "Ru", "Ru", "Ru", "Ru", "Ta", "Ta", "Ta", "Ta", "Ta", "Ta", "Ta", "Ta", "Ta", "Ru", "Ru", "Ru", "Ru", "Ru", "Ru", "Ru", "Ru", "Ru", "As", "As", "Ga", "Ga", "Ga", "As", "As", "Ga", "Ga", "As", "Ga", "As", "As", "Ga", "Ga", "As", "As", "As", "As", "Ga", "As", "Ga", "Ga", "Ga", "Ga", "Ga", "Ga", "Ga", "As", "As", "As", "As", "Ga", "As", "Ga", "As", "Ga", "As", "Ga", "As", "Ga", "As", "Ga", "As", "Ga", "As", "Ga", "As", "Ga", "As", "Ga", "As", "Ga", "As", "Ga", "As", "Ga", "As", "Ga", "As", "Ga", "As", "Ga", "As", "Ga", "As", "Ga", "As", "Ga", "As", "Ga", "As", "Ga", "As", "Ga", "As", "Ga", "As", "Ga", "As", "Ga", "As", "Ga", "As", "Ga", "As", "Ga", "As", "As", "As", "As", "As", "Ga", "Ga", "Ga", "Ga", "Ga", "Ga", "Ga", "As", "Ga", "As", "As", "As", "As", "Ga", "Ga", "As", "As", "Ga", "As", "Ga", "Ga", "As", "As", "Ga", "Ga", "Ga", "As", "As", "Ru", "Ru", "Ru", "Ru", "Ru", "Ru", "Ru", "Ru", "Ru", "Ta", "Ta", "Ta", "Ta", "Ta", "Ta", "Ta", "Ta", "Ta", "Ru", "Ru", "Ru", "Ru", "Ru", "Ru", "Ru", "Ru", "Ru", "Ta", "Ta", "Ta", "Ta", "Ta", "Ta", "Ta", "Ta", "Ta", "Ru", "Ru", "Ru", "Ru", "Ru", "Ru", "Ru", "Ru", "Ru", "Ta", "Ta", "Ta", "Ta", "Ta", "Ta", "Ta", "Ta", "Ta"], "cartesian_positions_angstrom": [[-1.91, 4.772, -18.847], [-0.306, 2.09, -18.852], [-3.494, 7.453, -18.839], [-6.545, 5.178, -18.797], [2.771, 4.336, -18.757], [-0.997, 9.147, -18.789], [5.226, 6.035, -18.748], [0.818, 6.67, -18.717], [3.404, 8.521, -18.738], [2.087, 1.899, -17.599], [-4.172, 5.166, -17.324], [-2.305, 2.6, -17.23], [0.332, 4.364, -17.324], [-1.525, 6.967, -17.186], [7.509, 5.616, -17.135], [4.727, 3.885, -16.994], [1.267, 8.788, -16.913], [2.996, 6.306, -16.794], [-1.904, 4.759, -15.782], [2.305, 3.812, -15.836], [-6.221, 5.605, -15.826], [-3.763, 7.224, -15.803], [-0.093, 2.199, -15.765], [3.735, 8.766, -15.753], [5.492, 6.222, -15.74], [-1.06, 9.052, -15.855], [0.443, 6.463, -15.705], [-2.196, 2.546, -14.302], [2.074, 1.883, -14.258], [0.267, 4.42, -14.297], [-4.085, 5.156, -14.26], [-0.479, 11.145, -14.316], [2.249, 7.412, -14.282], [-1.648, 7.066, -14.244], [3.743, 5.21, -14.233], [-1.94, 8.414, -12.101], [-0.044, 10.016, -12.136], [2.003, 8.606, -12.088], [4.024, 4.156, -12.038], [-4.053, 4.402, -11.934], [2.049, 2.706, -11.905], [-2.054, 2.986, -11.881], [0.077, 4.159, -11.901], [2.02, 7.13, -10.088], [5.986, 7.065, -10.033], [-1.985, 7.099, -10.017], [3.996, 5.647, -10.069], [-6.032, 7.029, -9.917], [-0.031, 11.314, -10.037], [0.036, 5.719, -10.018], [-4.0, 5.718, -9.915], [2.009, 8.498, -8.035], [-1.997, 2.823, -8.024], [-2.006, 8.515, -8.014], [1.99, 2.859, -7.992], [4.0, 4.261, -8.031], [-0.006, 4.27, -8.027], [-0.002, 9.917, -8.021], [-3.997, 4.232, -7.988], [-4.01, 5.671, -6.015], [2.005, 7.088, -6.015], [0.0, 0.0, -6.015], [-2.005, 7.088, -6.015], [0.0, 5.671, -6.015], [-2.005, 1.418, -6.015], [4.01, 5.671, -6.015], [2.005, 1.418, -6.015], [-2.005, 8.506, -4.01], [-4.01, 4.253, -4.01], [2.005, 2.835, -4.01], [0.0, 9.924, -4.01], [2.005, 8.506, -4.01], [0.0, 4.253, -4.01], [-2.005, 2.835, -4.01], [4.01, 4.253, -4.01], [-8.019, 5.671, -2.005], [-2.005, 7.088, -2.005], [4.01, 5.671, -2.005], [2.005, 1.418, -2.005], [-4.01, 5.671, -2.005], [2.005, 7.088, -2.005], [0.0, 5.671, -2.005], [6.015, 7.088, -2.005], [2.005, 2.835, 0.0], [0.0, 9.924, 0.0], [-2.005, 2.835, 0.0], [4.01, 4.253, 0.0], [-2.005, 8.506, 0.0], [-4.01, 4.253, 0.0], [2.005, 8.506, 0.0], [0.0, 4.253, 0.0], [4.01, 5.671, 2.005], [-6.015, 7.088, 2.005], [0.0, 5.671, 2.005], [-2.005, 1.418, 2.005], [0.0, 0.0, 2.005], [-2.005, 7.088, 2.005], [-4.01, 5.671, 2.005], [2.005, 7.088, 2.005], [-2.005, 2.835, 4.01], [4.01, 4.253, 4.01], [2.005, 8.506, 4.01], [0.0, 4.253, 4.01], [2.005, 2.835, 4.01], [0.0, 9.924, 4.01], [-2.005, 8.506, 4.01], [-4.01, 4.253, 4.01], [0.0, 5.671, 6.015], [-2.005, 1.418, 6.015], [-4.01, 5.671, 6.015], [2.005, 7.088, 6.015], [4.01, 5.671, 6.015], [-6.015, 7.088, 6.015], [0.0, 0.0, 6.015], [-2.005, 7.088, 6.015], [0.012, 4.231, 7.989], [-4.009, 4.247, 8.021], [4.004, 4.27, 8.027], [-0.01, 9.931, 8.029], [-2.019, 8.53, 7.989], [2.004, 8.518, 8.011], [2.012, 2.822, 8.024], [-2.0, 2.824, 8.041], [0.012, 5.714, 9.918], [4.046, 5.722, 10.017], [-4.037, 5.646, 10.036], [-2.019, 7.029, 9.913], [-0.017, 11.313, 10.071], [2.025, 7.099, 10.01], [-6.045, 7.059, 10.03], [6.03, 7.133, 10.103], [4.077, 4.147, 11.889], [1.952, 2.964, 11.888], [-1.958, 8.383, 11.897], [-0.037, 4.395, 11.94], [0.014, 9.837, 12.049], [-2.011, 2.944, 12.109], [-4.057, 4.356, 12.14], [2.068, 8.424, 12.082], [-0.225, 10.907, 14.252], [2.371, 7.126, 14.235], [-1.765, 1.745, 14.311], [-4.532, 5.446, 14.334], [-0.039, 5.16, 14.262], [4.246, 4.43, 14.277], [-1.951, 7.539, 14.241], [1.826, 2.526, 14.314], [4.395, 6.498, 15.673], [2.902, 9.069, 15.875], [-6.525, 6.229, 15.779], [-0.231, 3.07, 15.743], [-4.095, 7.86, 15.776], [0.267, 7.21, 15.812], [-2.195, 5.553, 15.784], [-1.707, 9.49, 15.788], [2.1, 4.747, 15.817], [7.006, 6.314, 16.86], [-2.749, 3.071, 16.967], [0.708, 9.597, 17.075], [-4.49, 5.596, 17.166], [2.464, 6.996, 17.223], [4.343, 4.42, 17.214], [1.703, 2.598, 17.288], [-0.152, 5.083, 17.332], [-1.867, 7.53, 17.382], [4.768, 6.631, 18.752], [-0.729, 2.675, 18.734], [-6.776, 6.02, 18.801], [-1.374, 9.924, 18.798], [3.001, 9.163, 18.836], [-2.481, 5.122, 18.819], [0.444, 7.49, 18.856], [-4.161, 7.808, 18.848], [2.186, 4.859, 18.866], [4.402, 4.372, 20.288], [1.599, 2.618, 20.286], [7.011, 6.334, 20.557], [2.546, 7.009, 20.335], [-0.153, 5.135, 20.234], [-2.724, 3.01, 20.431], [0.708, 9.637, 20.447], [-1.853, 7.479, 20.268], [-4.552, 5.641, 20.327], [-1.651, 9.617, 21.919], [-4.124, 7.868, 21.892], [-6.573, 6.168, 21.91], [4.567, 6.484, 21.902], [2.107, 4.786, 21.904], [-0.353, 3.029, 21.921], [3.004, 9.159, 21.922], [0.339, 7.31, 21.929], [-2.342, 5.325, 21.936], [4.282, 4.393, 23.461], [1.725, 2.585, 23.491], [7.016, 6.326, 23.392], [2.468, 7.019, 23.467], [-0.089, 5.108, 23.512], [-2.598, 2.957, 23.458], [0.598, 9.695, 23.459], [-1.924, 7.52, 23.485], [-4.48, 5.623, 23.478]]}}, {"contact_face": "(001)", "contact_strains_percent": [4.0, -1.9], "area_angstrom2": 113.7, "formula": "As71Ga70Ru60Ta49", "electron_barrier_eV": 0.51, "hole_barrier_eV": 0.71, "interface_energy_J_per_m2": 0.7, "rough_electron_barriers_at_the_semiconductors_upper_and_lower_faces_from_the_field_in_its_middle_eV": [0.67, 0.35], "k_mesh": [4, 2, 1], "largest_force_eV_per_angstrom": 0.117, "relaxation_settled": true, "thickest_mixed_layer_angstrom": 0.4, "contact_atoms": 109, "contact_atoms_over_3.6_angstrom_from_the_semiconductors": 68, "structure_from_the_learned_potential": {"lattice_angstrom": [[-8.019, 5.671, 0.0], [-4.01, -11.341, 0.0], [4.055, -0.999, 43.114]], "species": ["Ta", "Ta", "Ta", "Ta", "Ta", "Ta", "Ta", "Ta", "Ta", "Ta", "Ta", "Ta", "Ru", "Ru", "Ru", "Ru", "Ru", "Ru", "Ru", "Ru", "Ru", "Ru", "Ru", "Ru", "Ga", "As", "Ga", "Ga", "As", "As", "Ga", "Ta", "As", "Ga", "As", "As", "As", "Ga", "Ga", "As", "As", "As", "Ga", "Ga", "Ga", "As", "As", "As", "Ga", "As", "Ga", "Ga", "Ga", "As", "Ga", "Ga", "Ga", "Ga", "Ga", "Ga", "As", "As", "As", "As", "As", "Ga", "As", "Ga", "As", "Ga", "As", "Ga", "As", "Ga", "As", "Ga", "As", "Ga", "As", "Ga", "As", "Ga", "As", "Ga", "As", "Ga", "As", "Ga", "As", "Ga", "As", "Ga", "As", "Ga", "As", "Ga", "As", "Ga", "As", "Ga", "As", "Ga", "As", "Ga", "As", "Ga", "As", "Ga", "As", "Ga", "As", "Ga", "As", "Ga", "As", "Ga", "As", "Ga", "As", "Ga", "As", "Ga", "As", "Ga", "As", "Ga", "As", "Ga", "As", "Ga", "As", "Ga", "As", "Ga", "As", "As", "As", "As", "Ga", "As", "As", "Ga", "Ga", "Ga", "Ga", "Ga", "As", "Ga", "Ga", "Ga", "Ga", "As", "As", "As", "As", "Ga", "As", "As", "As", "As", "As", "Ga", "Ga", "Ga", "Ga", "As", "Ru", "Ru", "Ru", "Ru", "Ru", "Ru", "Ru", "Ru", "Ru", "Ru", "Ru", "Ru", "Ta", "Ta", "Ta", "Ta", "Ta", "Ta", "Ta", "Ta", "Ta", "Ta", "Ta", "Ta", "Ru", "Ru", "Ru", "Ru", "Ru", "Ru", "Ru", "Ru", "Ru", "Ru", "Ru", "Ru", "Ta", "Ta", "Ta", "Ta", "Ta", "Ta", "Ta", "Ta", "Ta", "Ta", "Ta", "Ta", "Ru", "Ru", "Ru", "Ru", "Ru", "Ru", "Ru", "Ru", "Ru", "Ru", "Ru", "Ru", "Ta", "Ta", "Ta", "Ta", "Ta", "Ta", "Ta", "Ta", "Ta", "Ta", "Ta", "Ta", "Ru", "Ru", "Ru", "Ru", "Ru", "Ru", "Ru", "Ru", "Ru", "Ru", "Ru", "Ru"], "cartesian_positions_angstrom": [[-6.958, 2.702, -17.593], [-5.961, -3.873, -17.461], [-0.956, 0.826, -17.543], [-1.946, -2.01, -17.458], [-4.954, -1.067, -17.482], [-9.963, -5.788, -17.522], [-3.984, 1.797, -17.552], [-8.958, -2.933, -17.458], [-6.971, -6.729, -17.466], [-7.959, -0.126, -17.418], [-3.96, -7.672, -17.412], [-2.948, -4.866, -17.259], [-5.02, 3.65, -16.14], [-7.991, 4.547, -16.058], [-2.961, -0.079, -16.036], [-6.013, 0.842, -16.016], [-10.973, -3.948, -16.016], [-5.965, -8.684, -15.998], [-5.115, -5.731, -15.907], [-7.961, -4.737, -15.916], [-6.826, -2.035, -15.908], [-9.859, -1.186, -15.859], [-8.924, 1.791, -15.796], [-3.878, -2.966, -15.762], [-4.072, -7.573, -14.52], [-6.693, 2.735, -14.523], [-7.256, -6.804, -14.513], [-4.86, -0.846, -14.464], [-6.007, -3.906, -14.378], [-9.317, -3.281, -14.357], [-7.889, -0.229, -14.364], [-1.883, -1.616, -14.195], [-2.572, -4.292, -13.979], [-11.841, -5.3, -14.017], [-2.157, 1.205, -13.935], [-4.052, -1.338, -12.122], [-7.927, -7.116, -12.113], [-6.07, 3.033, -12.086], [-6.035, -2.844, -12.048], [-4.039, -7.366, -12.062], [-7.934, -1.234, -12.031], [-8.027, 4.509, -12.015], [-9.866, -2.769, -11.942], [-2.052, -2.922, -11.913], [-6.109, -8.718, -11.861], [-6.021, 1.516, -10.103], [-5.997, -4.285, -10.073], [-9.951, -4.296, -10.036], [-4.027, -5.739, -10.139], [-2.019, -4.299, -9.962], [-7.964, -5.721, -10.067], [-4.079, 0.014, -10.044], [-7.961, 0.054, -9.99], [-2.057, 1.342, -9.857], [-8.03, 5.729, -9.926], [-6.018, -2.866, -8.027], [-10.0, -2.847, -8.028], [-5.995, 2.84, -8.018], [-2.034, -2.809, -7.991], [-6.016, -8.472, -7.96], [-3.992, -7.092, -8.065], [-4.052, -1.42, -8.045], [-8.003, -1.416, -8.031], [-8.012, -7.08, -8.027], [-8.012, 4.233, -8.004], [-4.01, 0.0, -6.015], [-6.015, -4.253, -6.015], [-8.019, -5.671, -6.015], [-6.015, 1.418, -6.015], [-4.01, -11.341, -6.015], [-2.005, -4.253, -6.015], [-4.01, -5.671, -6.015], [-2.005, 1.418, -6.015], [-8.019, 0.0, -6.015], [-10.024, -4.253, -6.015], [-6.015, -8.506, -4.01], [-4.01, -1.418, -4.01], [-6.015, -2.835, -4.01], [-8.019, -7.088, -4.01], [-10.024, -2.835, -4.01], [-8.019, 4.253, -4.01], [-2.005, -2.835, -4.01], [-4.01, -7.088, -4.01], [-6.015, 2.835, -4.01], [-8.019, -1.418, -4.01], [-4.01, -5.671, -2.005], [-2.005, 1.418, -2.005], [-4.01, 0.0, -2.005], [-6.015, -4.253, -2.005], [-8.019, 0.0, -2.005], [-10.024, -4.253, -2.005], [0.0, 0.0, -2.005], [-2.005, -4.253, -2.005], [-8.019, -5.671, -2.005], [-6.015, 1.418, -2.005], [-2.005, -2.835, 0.0], [-4.01, -7.088, 0.0], [-6.015, -8.506, 0.0], [-4.01, -1.418, 0.0], [-6.015, 2.835, 0.0], [-8.019, -1.418, 0.0], [-10.024, -2.835, 0.0], [-8.019, 4.253, 0.0], [-6.015, -2.835, 0.0], [-8.019, -7.088, 0.0], [0.0, 0.0, 2.005], [-2.005, -4.253, 2.005], [-4.01, -5.671, 2.005], [-6.015, -9.924, 2.005], [-8.019, -5.671, 2.005], [-6.015, 1.418, 2.005], [-8.019, 0.0, 2.005], [-10.024, -4.253, 2.005], [-4.01, 0.0, 2.005], [-6.015, -4.253, 2.005], [-10.024, -2.835, 4.01], [-8.019, 4.253, 4.01], [-2.005, -2.835, 4.01], [-4.01, -7.088, 4.01], [-6.015, -2.835, 4.01], [-8.019, -7.088, 4.01], [-6.015, 2.835, 4.01], [-8.019, -1.418, 4.01], [-6.015, -8.506, 4.01], [-4.01, -1.418, 4.01], [-8.019, 0.0, 6.015], [-10.024, -4.253, 6.015], [0.0, 0.0, 6.015], [-2.005, -4.253, 6.015], [-4.01, 0.0, 6.015], [-6.015, -4.253, 6.015], [-8.019, -5.671, 6.015], [-6.015, 1.418, 6.015], [-4.01, -5.671, 6.015], [-2.005, 1.418, 6.015], [-4.054, -7.193, 7.884], [-7.919, -1.41, 7.989], [-3.995, -1.468, 8.036], [-9.966, -2.715, 7.858], [-8.052, -7.046, 8.062], [-8.043, 4.297, 8.141], [-6.109, -8.511, 7.999], [-5.964, -2.88, 8.032], [-6.039, 2.871, 8.047], [-1.978, -2.883, 8.126], [-4.087, -5.874, 9.86], [-9.973, -4.045, 9.812], [-8.04, -5.489, 9.967], [-7.887, -0.024, 10.004], [-4.105, -0.022, 9.982], [-4.021, -11.015, 9.988], [-2.024, -4.541, 10.069], [-2.181, 1.475, 10.045], [-5.91, -4.28, 10.08], [-6.009, 1.541, 10.116], [-9.778, -2.704, 11.855], [-7.61, -1.525, 11.963], [-3.928, -7.177, 11.974], [-8.766, 3.488, 12.34], [-4.096, -0.938, 12.369], [-8.441, -5.843, 12.454], [-2.812, 2.029, 12.409], [-5.88, 2.476, 12.48], [-5.181, -4.003, 12.469], [-1.882, -4.843, 12.54], [-3.816, -10.613, 12.526], [-1.854, -0.186, 13.655], [-3.058, -2.82, 13.638], [-5.963, -1.965, 13.866], [-4.83, -8.636, 13.907], [-6.972, 4.513, 13.938], [-3.863, -5.804, 14.018], [-9.954, -4.061, 13.971], [-8.871, -1.068, 14.068], [-7.989, -7.74, 13.991], [-4.796, 0.731, 14.062], [-8.036, 1.816, 14.097], [-6.945, -4.894, 14.083], [-6.881, -0.169, 15.483], [-4.867, -3.835, 15.448], [-5.902, -6.775, 15.432], [-2.833, 1.575, 15.46], [-2.872, -7.721, 15.452], [-1.052, -1.955, 15.474], [-1.944, -4.769, 15.532], [-7.893, -2.997, 15.472], [-5.931, 2.631, 15.493], [-3.96, -10.602, 15.479], [-3.838, -1.182, 15.558], [-8.947, -5.859, 15.51], [-6.91, -4.892, 17.033], [-3.938, -5.826, 17.154], [-8.956, -1.124, 17.178], [-7.855, -7.754, 16.994], [-4.896, -8.668, 17.029], [-9.929, -3.957, 17.005], [-4.887, 0.805, 17.214], [-1.892, -0.118, 17.431], [-6.916, 4.551, 17.003], [-5.933, -2.065, 17.213], [-2.913, -2.968, 17.382], [-7.928, 1.749, 17.198], [-6.087, -6.753, 18.904], [-3.037, -7.915, 18.847], [-8.04, -3.257, 18.866], [-2.777, 1.916, 18.915], [-3.723, -10.592, 18.957], [-8.917, -5.837, 18.944], [-3.879, -1.072, 18.893], [-0.746, -1.929, 18.901], [-5.793, 2.936, 18.846], [-5.062, -4.064, 18.86], [-1.947, -4.922, 18.836], [-6.922, -0.154, 18.784], [-6.928, -4.821, 20.873], [-3.904, -5.873, 20.367], [-8.925, -1.161, 20.248], [-7.906, -7.715, 20.872], [-4.914, -8.672, 20.798], [-9.93, -3.923, 20.883], [-4.921, 0.845, 20.286], [-1.909, -0.188, 20.634], [-6.898, 4.501, 20.891], [-5.946, -2.04, 20.29], [-2.915, -3.021, 20.388], [-7.895, 1.72, 20.273], [-5.789, -6.691, 22.276], [-2.798, -7.493, 22.262], [-7.826, -2.717, 22.289], [-3.04, 1.593, 22.26], [-3.948, -10.586, 22.282], [-8.903, -5.823, 22.325], [-4.123, -1.119, 22.228], [-0.998, -2.302, 22.254], [-5.997, 2.4, 22.292], [-4.754, -3.842, 22.243], [-1.794, -4.938, 22.216], [-6.962, -0.144, 22.206], [-6.907, -4.847, 23.957], [-3.897, -5.837, 24.085], [-8.89, -1.095, 24.168], [-7.906, -7.742, 23.916], [-4.908, -8.676, 23.863], [-9.924, -3.907, 23.94], [-4.946, 0.748, 24.173], [-1.921, -0.218, 23.885], [-6.923, 4.534, 23.934], [-5.944, -2.013, 24.15], [-2.94, -3.004, 24.062], [-7.904, 1.691, 24.183]]}, "structure_relaxed_in_r2scan": {"lattice_angstrom": [[-8.019, 5.671, 0.0], [-4.01, -11.341, 0.0], [4.044, -0.964, 43.096]], "species": ["Ta", "Ta", "Ta", "Ta", "Ta", "Ta", "Ta", "Ta", "Ta", "Ta", "Ta", "Ta", "Ru", "Ru", "Ru", "Ru", "Ru", "Ru", "Ru", "Ru", "Ru", "Ru", "Ru", "Ru", "Ga", "As", "Ga", "Ga", "As", "As", "Ga", "Ta", "As", "Ga", "As", "As", "As", "Ga", "Ga", "As", "As", "As", "Ga", "Ga", "Ga", "As", "As", "As", "Ga", "As", "Ga", "Ga", "Ga", "As", "Ga", "Ga", "Ga", "Ga", "Ga", "Ga", "As", "As", "As", "As", "As", "Ga", "As", "Ga", "As", "Ga", "As", "Ga", "As", "Ga", "As", "Ga", "As", "Ga", "As", "Ga", "As", "Ga", "As", "Ga", "As", "Ga", "As", "Ga", "As", "Ga", "As", "Ga", "As", "Ga", "As", "Ga", "As", "Ga", "As", "Ga", "As", "Ga", "As", "Ga", "As", "Ga", "As", "Ga", "As", "Ga", "As", "Ga", "As", "Ga", "As", "Ga", "As", "Ga", "As", "Ga", "As", "Ga", "As", "Ga", "As", "Ga", "As", "Ga", "As", "Ga", "As", "Ga", "As", "Ga", "As", "As", "As", "As", "Ga", "As", "As", "Ga", "Ga", "Ga", "Ga", "Ga", "As", "Ga", "Ga", "Ga", "Ga", "As", "As", "As", "As", "Ga", "As", "As", "As", "As", "As", "Ga", "Ga", "Ga", "Ga", "As", "Ru", "Ru", "Ru", "Ru", "Ru", "Ru", "Ru", "Ru", "Ru", "Ru", "Ru", "Ru", "Ta", "Ta", "Ta", "Ta", "Ta", "Ta", "Ta", "Ta", "Ta", "Ta", "Ta", "Ta", "Ru", "Ru", "Ru", "Ru", "Ru", "Ru", "Ru", "Ru", "Ru", "Ru", "Ru", "Ru", "Ta", "Ta", "Ta", "Ta", "Ta", "Ta", "Ta", "Ta", "Ta", "Ta", "Ta", "Ta", "Ru", "Ru", "Ru", "Ru", "Ru", "Ru", "Ru", "Ru", "Ru", "Ru", "Ru", "Ru", "Ta", "Ta", "Ta", "Ta", "Ta", "Ta", "Ta", "Ta", "Ta", "Ta", "Ta", "Ta", "Ru", "Ru", "Ru", "Ru", "Ru", "Ru", "Ru", "Ru", "Ru", "Ru", "Ru", "Ru"], "cartesian_positions_angstrom": [[-6.984, 2.692, -17.636], [-5.942, -3.897, -17.481], [-0.949, 0.813, -17.628], [-1.94, -2.049, -17.509], [-4.942, -1.091, -17.49], [-9.963, -5.784, -17.597], [-3.972, 1.776, -17.629], [-8.934, -2.948, -17.499], [-6.965, -6.738, -17.478], [-7.969, -0.128, -17.433], [-3.951, -7.688, -17.451], [-2.945, -4.88, -17.342], [-5.032, 3.626, -16.198], [-8.02, 4.546, -16.074], [-2.92, -0.113, -16.032], [-6.004, 0.852, -16.06], [-10.965, -3.981, -16.032], [-5.94, -8.718, -16.016], [-5.096, -5.742, -15.916], [-7.935, -4.736, -15.887], [-6.821, -2.045, -15.911], [-9.885, -1.235, -15.878], [-8.945, 1.813, -15.704], [-3.825, -2.996, -15.706], [-4.06, -7.498, -14.493], [-6.663, 2.683, -14.531], [-7.331, -6.822, -14.536], [-4.888, -0.843, -14.502], [-5.968, -3.914, -14.388], [-9.313, -3.294, -14.361], [-7.935, -0.255, -14.382], [-1.817, -1.586, -14.18], [-2.562, -4.198, -13.89], [-11.8, -5.303, -14.036], [-2.136, 1.233, -13.96], [-4.063, -1.311, -12.12], [-7.94, -7.132, -12.12], [-6.1, 3.005, -12.11], [-6.029, -2.851, -12.074], [-4.041, -7.421, -12.025], [-7.924, -1.219, -12.031], [-8.045, 4.494, -11.983], [-9.836, -2.781, -11.952], [-2.078, -2.848, -11.823], [-6.139, -8.746, -11.852], [-6.02, 1.533, -10.09], [-6.007, -4.281, -10.077], [-9.945, -4.293, -10.025], [-4.037, -5.742, -10.155], [-2.025, -4.307, -9.941], [-7.97, -5.732, -10.072], [-4.096, 0.015, -10.032], [-7.953, 0.067, -9.988], [-2.07, 1.339, -9.834], [-8.033, 5.748, -9.922], [-6.02, -2.873, -8.035], [-10.0, -2.84, -8.033], [-5.997, 2.85, -8.015], [-2.035, -2.809, -7.989], [-6.018, -8.466, -7.96], [-3.997, -7.086, -8.063], [-4.057, -1.423, -8.035], [-8.0, -1.411, -8.027], [-8.013, -7.075, -8.017], [-8.014, 4.242, -8.0], [-4.01, 0.0, -6.015], [-6.015, -4.253, -6.015], [-8.019, -5.671, -6.015], [-6.015, 1.418, -6.015], [-4.01, -11.341, -6.015], [-2.005, -4.253, -6.015], [-4.01, -5.671, -6.015], [-2.005, 1.418, -6.015], [-8.019, 0.0, -6.015], [-10.024, -4.253, -6.015], [-6.015, -8.506, -4.01], [-4.01, -1.418, -4.01], [-6.015, -2.835, -4.01], [-8.019, -7.088, -4.01], [-10.024, -2.835, -4.01], [-8.019, 4.253, -4.01], [-2.005, -2.835, -4.01], [-4.01, -7.088, -4.01], [-6.015, 2.835, -4.01], [-8.019, -1.418, -4.01], [-4.01, -5.671, -2.005], [-2.005, 1.418, -2.005], [-4.01, 0.0, -2.005], [-6.015, -4.253, -2.005], [-8.019, 0.0, -2.005], [-10.024, -4.253, -2.005], [0.0, 0.0, -2.005], [-2.005, -4.253, -2.005], [-8.019, -5.671, -2.005], [-6.015, 1.418, -2.005], [-2.005, -2.835, 0.0], [-4.01, -7.088, 0.0], [-6.015, -8.506, 0.0], [-4.01, -1.418, 0.0], [-6.015, 2.835, 0.0], [-8.019, -1.418, 0.0], [-10.024, -2.835, 0.0], [-8.019, 4.253, 0.0], [-6.015, -2.835, 0.0], [-8.019, -7.088, 0.0], [0.0, 0.0, 2.005], [-2.005, -4.253, 2.005], [-4.01, -5.671, 2.005], [-6.015, -9.924, 2.005], [-8.019, -5.671, 2.005], [-6.015, 1.418, 2.005], [-8.019, 0.0, 2.005], [-10.024, -4.253, 2.005], [-4.01, 0.0, 2.005], [-6.015, -4.253, 2.005], [-10.024, -2.835, 4.01], [-8.019, 4.253, 4.01], [-2.005, -2.835, 4.01], [-4.01, -7.088, 4.01], [-6.015, -2.835, 4.01], [-8.019, -7.088, 4.01], [-6.015, 2.835, 4.01], [-8.019, -1.418, 4.01], [-6.015, -8.506, 4.01], [-4.01, -1.418, 4.01], [-8.019, 0.0, 6.015], [-10.024, -4.253, 6.015], [0.0, 0.0, 6.015], [-2.005, -4.253, 6.015], [-4.01, 0.0, 6.015], [-6.015, -4.253, 6.015], [-8.019, -5.671, 6.015], [-6.015, 1.418, 6.015], [-4.01, -5.671, 6.015], [-2.005, 1.418, 6.015], [-4.065, -7.192, 7.871], [-7.914, -1.398, 7.992], [-3.996, -1.481, 8.02], [-9.966, -2.687, 7.842], [-8.047, -7.03, 8.06], [-8.039, 4.288, 8.132], [-6.12, -8.508, 8.0], [-5.974, -2.884, 8.033], [-6.021, 2.866, 8.055], [-1.976, -2.896, 8.138], [-4.089, -5.877, 9.853], [-9.985, -4.073, 9.748], [-8.046, -5.498, 10.001], [-7.858, -0.037, 10.043], [-4.089, -0.096, 10.019], [-4.038, -11.016, 9.976], [-2.01, -4.565, 10.041], [-2.206, 1.451, 10.02], [-5.897, -4.268, 10.09], [-5.978, 1.525, 10.112], [-9.758, -2.738, 11.773], [-7.604, -1.556, 11.969], [-3.884, -7.172, 11.939], [-8.811, 3.57, 12.316], [-3.974, -0.966, 12.42], [-8.534, -5.829, 12.443], [-2.781, 2.064, 12.374], [-5.876, 2.482, 12.448], [-5.196, -3.992, 12.503], [-1.91, -4.762, 12.523], [-3.868, -10.58, 12.512], [-1.862, -0.187, 13.808], [-2.997, -2.828, 13.93], [-5.96, -1.966, 13.964], [-4.804, -8.591, 13.862], [-6.956, 4.523, 13.815], [-3.851, -5.8, 14.011], [-9.952, -4.012, 13.936], [-8.863, -1.045, 14.074], [-7.974, -7.708, 13.949], [-4.791, 0.748, 14.062], [-8.0, 1.831, 14.05], [-6.963, -4.881, 14.091], [-6.923, -0.123, 15.544], [-4.918, -3.912, 15.496], [-5.908, -6.755, 15.475], [-2.866, 1.746, 15.437], [-2.87, -7.715, 15.503], [-0.931, -2.021, 15.497], [-1.91, -4.864, 15.547], [-7.92, -2.989, 15.516], [-5.91, 2.674, 15.475], [-3.902, -10.548, 15.45], [-3.925, -1.078, 15.573], [-8.942, -5.83, 15.5], [-6.921, -4.883, 17.076], [-3.914, -5.84, 17.142], [-8.942, -1.115, 17.175], [-7.893, -7.708, 17.008], [-4.906, -8.663, 16.983], [-9.933, -3.943, 17.013], [-4.912, 0.856, 17.171], [-1.895, -0.124, 17.002], [-6.911, 4.58, 16.992], [-5.911, -2.037, 17.157], [-2.91, -2.971, 17.175], [-7.92, 1.78, 17.17], [-6.06, -6.883, 18.883], [-3.033, -7.969, 18.87], [-8.054, -3.207, 18.874], [-2.748, 1.824, 18.885], [-3.879, -10.551, 18.92], [-8.97, -5.8, 18.936], [-3.758, -0.964, 18.839], [-0.788, -1.789, 18.862], [-5.788, 2.95, 18.868], [-5.041, -4.026, 18.828], [-1.925, -4.877, 18.803], [-6.894, -0.123, 18.798], [-6.942, -4.838, 20.781], [-3.904, -5.848, 20.284], [-8.922, -1.103, 20.241], [-7.915, -7.698, 20.847], [-4.928, -8.665, 20.847], [-9.929, -3.896, 20.866], [-4.923, 0.83, 20.318], [-1.903, -0.195, 20.799], [-6.91, 4.553, 20.847], [-5.911, -2.027, 20.231], [-2.923, -2.989, 20.246], [-7.92, 1.77, 20.248], [-5.77, -6.639, 22.227], [-2.794, -7.457, 22.222], [-7.796, -2.709, 22.228], [-3.057, 1.622, 22.227], [-3.939, -10.565, 22.264], [-8.906, -5.797, 22.27], [-4.093, -1.201, 22.197], [-1.025, -2.315, 22.216], [-6.047, 2.435, 22.221], [-4.766, -3.845, 22.193], [-1.865, -4.896, 22.17], [-6.968, -0.135, 22.178], [-6.925, -4.823, 23.927], [-3.889, -5.812, 24.081], [-8.9, -1.085, 24.115], [-7.924, -7.728, 23.885], [-4.927, -8.645, 23.869], [-9.931, -3.875, 23.934], [-4.948, 0.748, 24.093], [-1.92, -0.211, 23.919], [-6.923, 4.528, 23.923], [-5.924, -2.023, 24.116], [-2.924, -2.99, 24.082], [-7.916, 1.708, 24.148]]}}, {"contact_face": "(100)", "contact_strains_percent": [1.8, -3.8], "area_angstrom2": 91.0, "formula": "As60Ga61Ru46Ta36", "electron_barrier_eV": 0.57, "hole_barrier_eV": 0.66, "interface_energy_J_per_m2": 0.69, "k_mesh": [4, 2, 1], "largest_force_eV_per_angstrom": 0.1, "relaxation_settled": true, "thickest_mixed_layer_angstrom": 0.4, "contact_atoms": 82, "contact_atoms_over_3.6_angstrom_from_the_semiconductors": 49, "structure_from_the_learned_potential": {"lattice_angstrom": [[4.01, 5.671, 0.0], [-12.029, 5.671, 0.0], [-3.5, 4.79, 43.873]], "species": ["Ru", "Ru", "Ru", "Ru", "Ru", "Ru", "Ru", "Ru", "Ru", "Ta", "Ta", "Ta", "Ta", "Ta", "Ta", "Ta", "Ta", "Ta", "Ru", "Ru", "Ru", "Ru", "Ru", "Ru", "Ru", "Ru", "Ru", "As", "Ga", "As", "Ga", "As", "Ga", "Ga", "As", "As", "Ga", "Ga", "As", "As", "Ga", "Ga", "As", "As", "Ga", "As", "As", "As", "Ga", "Ga", "Ga", "Ga", "Ga", "Ga", "Ga", "As", "As", "As", "As", "Ga", "As", "Ga", "As", "Ga", "As", "Ga", "As", "Ga", "As", "Ga", "As", "Ga", "As", "Ga", "As", "Ga", "As", "Ga", "As", "Ga", "As", "Ga", "As", "Ga", "As", "Ga", "As", "Ga", "As", "Ga", "As", "Ga", "As", "Ga", "As", "Ga", "As", "Ga", "As", "Ga", "As", "Ga", "As", "Ga", "As", "Ga", "As", "Ga", "As", "Ga", "As", "Ga", "As", "Ga", "As", "As", "As", "As", "As", "Ga", "Ga", "Ga", "Ga", "Ga", "Ga", "Ga", "As", "As", "Ga", "As", "As", "As", "Ga", "As", "As", "Ga", "Ga", "Ga", "As", "Ga", "As", "Ga", "As", "As", "Ru", "Ga", "Ga", "As", "Ga", "Ru", "Ru", "Ru", "Ru", "Ru", "Ru", "Ru", "Ru", "Ru", "Ta", "Ta", "Ta", "Ta", "Ta", "Ta", "Ta", "Ta", "Ta", "Ru", "Ru", "Ru", "Ru", "Ru", "Ru", "Ru", "Ru", "Ru", "Ta", "Ta", "Ta", "Ta", "Ta", "Ta", "Ta", "Ta", "Ta", "Ru", "Ru", "Ru", "Ru", "Ru", "Ru", "Ru", "Ru", "Ru", "Ta", "Ta", "Ta", "Ta", "Ta", "Ta", "Ta", "Ta", "Ta"], "cartesian_positions_angstrom": [[-0.244, 7.808, -18.802], [-1.586, 3.524, -18.787], [-7.051, 8.386, -18.781], [-5.546, 4.843, -18.836], [-4.207, 9.243, -18.814], [1.205, 4.469, -18.725], [-9.667, 7.221, -18.735], [-2.902, 6.349, -18.822], [-8.166, 11.227, -18.69], [1.895, 6.819, -17.33], [-7.77, 5.837, -17.365], [-5.088, 7.122, -17.391], [-0.825, 5.574, -17.174], [0.46, 2.444, -17.216], [-2.304, 8.502, -17.238], [-6.356, 10.233, -17.103], [-3.572, 4.199, -17.174], [-8.97, 9.194, -16.775], [-6.901, 7.762, -15.785], [-1.63, 3.433, -15.775], [-9.526, 6.428, -15.692], [-5.651, 4.954, -15.79], [-0.242, 7.727, -15.74], [-2.959, 6.392, -15.756], [1.08, 4.959, -15.68], [-4.259, 9.109, -15.748], [-0.352, 0.696, -15.591], [1.314, 2.6, -14.648], [-7.092, 10.115, -14.542], [-2.214, 8.441, -14.337], [-7.747, 5.6, -14.247], [-2.231, 1.416, -14.195], [-3.608, 4.389, -14.27], [-0.914, 5.395, -14.203], [-5.151, 7.186, -14.21], [-7.899, 9.807, -12.212], [1.884, 3.042, -12.195], [-5.823, 8.452, -11.995], [-0.233, 4.337, -12.011], [-8.014, 4.48, -11.988], [-2.034, 2.632, -11.915], [-2.067, 8.705, -11.848], [-3.935, 4.143, -11.885], [-10.065, 7.189, -10.171], [-7.932, 11.265, -10.13], [-2.027, 7.112, -10.0], [-5.956, 7.079, -9.984], [-1.98, 1.235, -9.967], [-8.047, 5.805, -9.982], [-0.069, 5.642, -9.971], [-3.976, 5.669, -9.955], [-10.032, 8.504, -8.056], [-1.992, 2.78, -8.027], [-5.992, 8.526, -7.996], [-2.026, 8.538, -7.997], [-7.999, 9.912, -8.062], [-8.028, 4.306, -8.028], [-3.989, 4.214, -8.002], [-0.023, 4.226, -7.996], [-8.019, 5.671, -6.015], [-6.015, 7.088, -6.015], [-4.01, 5.671, -6.015], [-2.005, 7.088, -6.015], [0.0, 0.0, -6.015], [-10.024, 7.088, -6.015], [0.0, 5.671, -6.015], [-2.005, 1.418, -6.015], [-6.015, 8.506, -4.01], [-8.019, 4.253, -4.01], [-6.015, 2.835, -4.01], [-4.01, 4.253, -4.01], [2.005, 2.835, -4.01], [-8.019, 9.924, -4.01], [-2.005, 2.835, -4.01], [0.0, 4.253, -4.01], [-8.019, 5.671, -2.005], [-6.015, 7.088, -2.005], [-4.01, 5.671, -2.005], [-2.005, 7.088, -2.005], [-12.029, 5.671, -2.005], [-10.024, 7.088, -2.005], [0.0, 5.671, -2.005], [-2.005, 1.418, -2.005], [-6.015, 8.506, 0.0], [-8.019, 4.253, 0.0], [-6.015, 2.835, 0.0], [-4.01, 4.253, 0.0], [2.005, 2.835, 0.0], [-8.019, 9.924, 0.0], [-2.005, 2.835, 0.0], [0.0, 4.253, 0.0], [-8.019, 5.671, 2.005], [-6.015, 7.088, 2.005], [-4.01, 5.671, 2.005], [-2.005, 7.088, 2.005], [0.0, 0.0, 2.005], [-10.024, 7.088, 2.005], [0.0, 5.671, 2.005], [-2.005, 1.418, 2.005], [-6.015, 8.506, 4.01], [-8.019, 4.253, 4.01], [-6.015, 2.835, 4.01], [-4.01, 4.253, 4.01], [-10.024, 8.506, 4.01], [-8.019, 9.924, 4.01], [-2.005, 2.835, 4.01], [0.0, 4.253, 4.01], [-8.019, 5.671, 6.015], [-6.015, 7.088, 6.015], [-4.01, 5.671, 6.015], [-2.005, 7.088, 6.015], [0.0, 0.0, 6.015], [-10.024, 7.088, 6.015], [0.0, 5.671, 6.015], [-2.005, 1.418, 6.015], [-4.043, 4.147, 7.937], [-8.028, 9.984, 8.029], [-8.031, 4.23, 8.027], [0.045, 4.295, 8.096], [-6.044, 8.529, 7.981], [-10.0, 8.527, 8.028], [-1.967, 2.852, 8.041], [-2.05, 8.435, 8.028], [-4.133, 5.502, 9.909], [-8.015, 11.494, 9.984], [-8.017, 5.641, 10.028], [-6.023, 7.026, 9.91], [-2.096, 6.87, 9.967], [0.078, 5.749, 10.128], [-9.975, 7.119, 10.077], [-1.97, 1.604, 10.186], [-7.924, 9.928, 11.804], [-6.0, 8.522, 11.79], [-4.386, 4.071, 11.885], [-8.007, 4.172, 12.015], [-2.233, 8.155, 11.983], [-9.877, 8.508, 12.108], [-2.136, 3.169, 12.18], [0.365, 4.539, 12.317], [-5.045, 5.249, 13.952], [-2.115, 6.468, 13.971], [-7.471, 10.764, 13.998], [-5.91, 7.49, 13.98], [-0.404, 1.834, 14.043], [-1.277, 4.126, 14.292], [-8.011, 4.642, 14.463], [1.108, 5.331, 14.569], [-9.371, 7.876, 14.529], [-3.63, 3.11, 14.864], [-3.312, 5.499, 15.866], [-10.022, 5.702, 15.925], [-7.397, 6.978, 15.912], [-0.731, 6.662, 15.924], [-1.85, 1.65, 15.942], [-5.944, 3.964, 15.983], [-4.71, 8.266, 15.976], [0.729, 2.846, 15.973], [-8.779, 10.006, 15.992], [-1.451, 4.114, 17.076], [-5.34, 6.071, 17.308], [1.199, 5.299, 17.318], [-8.054, 4.743, 17.285], [-6.751, 9.106, 17.268], [-2.573, 7.478, 17.493], [0.03, 0.879, 17.491], [-9.369, 7.874, 17.532], [-3.907, 2.993, 17.574], [-3.49, 5.324, 18.938], [-0.702, 6.11, 18.96], [-10.055, 5.394, 18.949], [-2.042, 1.684, 18.962], [-7.37, 6.729, 18.953], [0.459, 3.304, 18.953], [-4.753, 8.21, 18.998], [-6.134, 4.026, 19.022], [-8.874, 10.185, 18.994], [-5.34, 6.054, 20.654], [-7.007, 8.948, 20.325], [-1.661, 4.002, 20.289], [-2.718, 7.269, 20.634], [-8.166, 4.673, 20.489], [-9.664, 7.727, 20.352], [1.245, 5.357, 20.619], [-4.291, 2.748, 20.373], [-0.094, 0.945, 20.592], [-6.302, 3.919, 22.064], [-7.585, 6.83, 22.01], [-2.347, 2.003, 22.032], [-3.507, 4.774, 22.068], [-4.961, 8.315, 22.042], [-10.214, 5.323, 21.989], [0.309, 3.249, 22.008], [-0.868, 6.023, 22.042], [-8.892, 9.748, 22.001], [-5.499, 5.94, 23.671], [-7.015, 8.98, 23.52], [-1.557, 4.025, 23.736], [-3.057, 7.096, 23.531], [-8.192, 4.712, 23.655], [-9.861, 7.601, 23.324], [1.098, 5.279, 23.676], [-4.446, 2.671, 23.491], [-0.46, 0.714, 23.395]]}, "structure_relaxed_in_r2scan": {"lattice_angstrom": [[4.01, 5.671, 0.0], [-12.029, 5.671, 0.0], [-2.968, 5.082, 43.926]], "species": ["Ru", "Ru", "Ru", "Ru", "Ru", "Ru", "Ru", "Ru", "Ru", "Ta", "Ta", "Ta", "Ta", "Ta", "Ta", "Ta", "Ta", "Ta", "Ru", "Ru", "Ru", "Ru", "Ru", "Ru", "Ru", "Ru", "Ru", "As", "Ga", "As", "Ga", "As", "Ga", "Ga", "As", "As", "Ga", "Ga", "As", "As", "Ga", "Ga", "As", "As", "Ga", "As", "As", "As", "Ga", "Ga", "Ga", "Ga", "Ga", "Ga", "Ga", "As", "As", "As", "As", "Ga", "As", "Ga", "As", "Ga", "As", "Ga", "As", "Ga", "As", "Ga", "As", "Ga", "As", "Ga", "As", "Ga", "As", "Ga", "As", "Ga", "As", "Ga", "As", "Ga", "As", "Ga", "As", "Ga", "As", "Ga", "As", "Ga", "As", "Ga", "As", "Ga", "As", "Ga", "As", "Ga", "As", "Ga", "As", "Ga", "As", "Ga", "As", "Ga", "As", "Ga", "As", "Ga", "As", "Ga", "As", "As", "As", "As", "As", "Ga", "Ga", "Ga", "Ga", "Ga", "Ga", "Ga", "As", "As", "Ga", "As", "As", "As", "Ga", "As", "As", "Ga", "Ga", "Ga", "As", "Ga", "As", "Ga", "As", "As", "Ru", "Ga", "Ga", "As", "Ga", "Ru", "Ru", "Ru", "Ru", "Ru", "Ru", "Ru", "Ru", "Ru", "Ta", "Ta", "Ta", "Ta", "Ta", "Ta", "Ta", "Ta", "Ta", "Ru", "Ru", "Ru", "Ru", "Ru", "Ru", "Ru", "Ru", "Ru", "Ta", "Ta", "Ta", "Ta", "Ta", "Ta", "Ta", "Ta", "Ta", "Ru", "Ru", "Ru", "Ru", "Ru", "Ru", "Ru", "Ru", "Ru", "Ta", "Ta", "Ta", "Ta", "Ta", "Ta", "Ta", "Ta", "Ta"], "cartesian_positions_angstrom": [[-0.309, 7.727, -18.771], [-1.673, 3.525, -18.785], [-7.05, 8.128, -18.762], [-5.664, 4.977, -18.782], [-4.356, 9.406, -18.777], [1.011, 4.78, -18.729], [-9.609, 6.699, -18.754], [-2.996, 6.344, -18.76], [-8.259, 11.183, -18.726], [1.942, 6.922, -17.299], [-7.757, 5.812, -17.209], [-5.058, 7.182, -17.276], [-0.881, 5.591, -17.132], [0.533, 2.442, -17.396], [-2.329, 8.54, -17.223], [-6.491, 10.162, -17.094], [-3.616, 4.21, -17.163], [-9.067, 9.132, -16.96], [-6.922, 7.774, -15.695], [-1.667, 3.489, -15.759], [-9.559, 6.39, -15.646], [-5.668, 4.986, -15.7], [-0.241, 7.748, -15.693], [-3.01, 6.456, -15.652], [1.087, 4.992, -15.682], [-4.269, 9.128, -15.676], [-0.334, 0.792, -15.593], [1.3, 2.645, -14.736], [-7.175, 10.142, -14.532], [-2.221, 8.446, -14.293], [-7.766, 5.675, -14.146], [-2.275, 1.403, -14.187], [-3.584, 4.379, -14.233], [-0.907, 5.414, -14.184], [-5.136, 7.159, -14.137], [-7.882, 9.776, -12.194], [1.888, 3.064, -12.252], [-5.792, 8.426, -11.981], [-0.238, 4.341, -12.002], [-8.012, 4.485, -11.954], [-2.034, 2.605, -11.939], [-2.074, 8.696, -11.832], [-3.942, 4.121, -11.856], [-10.087, 7.217, -10.173], [-7.929, 11.261, -10.13], [-2.026, 7.107, -9.986], [-5.961, 7.076, -9.962], [-1.972, 1.246, -9.963], [-8.072, 5.827, -9.97], [-0.059, 5.647, -9.965], [-3.974, 5.664, -9.961], [-10.046, 8.51, -8.059], [-1.998, 2.781, -8.03], [-5.988, 8.529, -7.992], [-2.024, 8.538, -8.001], [-8.0, 9.911, -8.058], [-8.023, 4.316, -8.023], [-3.989, 4.223, -8.001], [-0.031, 4.234, -7.988], [-8.019, 5.671, -6.015], [-6.015, 7.088, -6.015], [-4.01, 5.671, -6.015], [-2.005, 7.088, -6.015], [0.0, 0.0, -6.015], [-10.024, 7.088, -6.015], [0.0, 5.671, -6.015], [-2.005, 1.418, -6.015], [-6.015, 8.506, -4.01], [-8.019, 4.253, -4.01], [-6.015, 2.835, -4.01], [-4.01, 4.253, -4.01], [2.005, 2.835, -4.01], [-8.019, 9.924, -4.01], [-2.005, 2.835, -4.01], [0.0, 4.253, -4.01], [-8.019, 5.671, -2.005], [-6.015, 7.088, -2.005], [-4.01, 5.671, -2.005], [-2.005, 7.088, -2.005], [-12.029, 5.671, -2.005], [-10.024, 7.088, -2.005], [0.0, 5.671, -2.005], [-2.005, 1.418, -2.005], [-6.015, 8.506, 0.0], [-8.019, 4.253, 0.0], [-6.015, 2.835, 0.0], [-4.01, 4.253, 0.0], [2.005, 2.835, 0.0], [-8.019, 9.924, 0.0], [-2.005, 2.835, 0.0], [0.0, 4.253, 0.0], [-8.019, 5.671, 2.005], [-6.015, 7.088, 2.005], [-4.01, 5.671, 2.005], [-2.005, 7.088, 2.005], [0.0, 0.0, 2.005], [-10.024, 7.088, 2.005], [0.0, 5.671, 2.005], [-2.005, 1.418, 2.005], [-6.015, 8.506, 4.01], [-8.019, 4.253, 4.01], [-6.015, 2.835, 4.01], [-4.01, 4.253, 4.01], [-10.024, 8.506, 4.01], [-8.019, 9.924, 4.01], [-2.005, 2.835, 4.01], [0.0, 4.253, 4.01], [-8.019, 5.671, 6.015], [-6.015, 7.088, 6.015], [-4.01, 5.671, 6.015], [-2.005, 7.088, 6.015], [0.0, 0.0, 6.015], [-10.024, 7.088, 6.015], [0.0, 5.671, 6.015], [-2.005, 1.418, 6.015], [-4.037, 4.15, 7.929], [-8.025, 9.981, 8.021], [-8.026, 4.239, 8.021], [0.048, 4.302, 8.09], [-6.04, 8.532, 7.983], [-10.003, 8.522, 8.038], [-1.961, 2.854, 8.043], [-2.048, 8.44, 8.028], [-4.127, 5.529, 9.888], [-8.027, 11.486, 9.977], [-8.02, 5.649, 10.028], [-6.022, 7.037, 9.905], [-2.09, 6.89, 9.95], [0.068, 5.732, 10.16], [-9.985, 7.117, 10.074], [-1.978, 1.604, 10.171], [-7.96, 9.93, 11.801], [-6.019, 8.54, 11.784], [-4.37, 4.078, 11.853], [-8.034, 4.212, 12.026], [-2.262, 8.18, 11.97], [-9.915, 8.502, 12.122], [-2.079, 3.207, 12.146], [0.372, 4.565, 12.364], [-5.047, 5.274, 13.911], [-2.168, 6.466, 13.917], [-7.514, 10.728, 14.026], [-5.908, 7.48, 13.948], [-0.486, 1.811, 14.072], [-1.309, 4.129, 14.329], [-8.051, 4.644, 14.47], [1.084, 5.255, 14.747], [-9.41, 7.843, 14.541], [-3.641, 3.092, 14.702], [-3.342, 5.531, 15.849], [-10.081, 5.676, 15.952], [-7.384, 6.995, 15.912], [-0.774, 6.753, 15.859], [-1.9, 1.684, 16.02], [-5.966, 4.068, 15.978], [-4.734, 8.281, 15.973], [0.669, 2.791, 15.984], [-8.785, 9.919, 16.018], [-1.289, 4.295, 17.165], [-5.292, 6.104, 17.414], [1.207, 5.302, 17.514], [-8.017, 4.8, 17.314], [-6.706, 9.121, 17.33], [-2.606, 7.529, 17.409], [-0.163, 0.777, 17.615], [-9.424, 7.759, 17.464], [-3.86, 3.099, 17.413], [-3.291, 5.245, 18.964], [-0.689, 6.587, 18.958], [-9.975, 5.511, 19.0], [-2.066, 2.201, 19.004], [-7.309, 6.933, 18.992], [0.657, 3.118, 18.974], [-4.629, 8.328, 19.006], [-5.973, 3.979, 19.015], [-8.644, 9.826, 19.017], [-5.138, 6.167, 20.625], [-6.681, 9.094, 20.489], [-1.206, 4.282, 20.374], [-2.603, 7.398, 20.712], [-7.918, 4.835, 20.503], [-9.544, 7.769, 20.573], [1.523, 5.531, 20.447], [-4.041, 2.956, 20.603], [-0.043, 0.926, 20.584], [-5.999, 4.107, 22.116], [-7.284, 7.015, 22.074], [-2.055, 2.16, 22.06], [-3.216, 4.971, 22.092], [-4.655, 8.498, 22.096], [-9.926, 5.52, 22.058], [0.633, 3.371, 22.032], [-0.558, 6.227, 22.08], [-8.591, 9.884, 22.034], [-5.027, 6.252, 23.63], [-6.675, 9.208, 23.625], [-1.298, 4.105, 23.637], [-2.596, 7.361, 23.648], [-7.884, 4.946, 23.647], [-9.477, 7.848, 23.522], [1.525, 5.458, 23.498], [-4.153, 2.789, 23.75], [0.027, 0.982, 23.432]]}}, {"contact_face": "(100)", "contact_strains_percent": [5.1, -6.8], "area_angstrom2": 91.0, "formula": "As52Ga52Ru45Ta36", "electron_barrier_eV": 0.73, "hole_barrier_eV": 0.5, "interface_energy_J_per_m2": 0.73, "rough_electron_barriers_at_the_semiconductors_upper_and_lower_faces_from_the_field_in_its_middle_eV": [0.8, 0.65], "k_mesh": [4, 2, 1], "largest_force_eV_per_angstrom": 0.08, "relaxation_settled": true, "thickest_mixed_layer_angstrom": 0.1, "contact_atoms": 81, "contact_atoms_over_3.6_angstrom_from_the_semiconductors": 49, "structure_from_the_learned_potential": {"lattice_angstrom": [[4.01, 5.671, 0.0], [-12.029, 5.671, 0.0], [2.902, 1.881, 39.989]], "species": ["Ru", "Ru", "Ru", "Ru", "Ru", "Ru", "Ru", "Ru", "Ru", "Ta", "Ta", "Ta", "Ta", "Ta", "Ta", "Ta", "Ta", "Ta", "Ru", "Ru", "Ru", "Ru", "Ru", "Ru", "Ru", "Ru", "Ru", "Ga", "As", "Ga", "Ga", "Ga", "Ga", "As", "As", "As", "As", "As", "Ga", "As", "As", "Ga", "Ga", "Ga", "Ga", "Ga", "Ga", "As", "Ga", "As", "As", "As", "Ga", "As", "Ga", "As", "Ga", "As", "Ga", "As", "Ga", "As", "Ga", "As", "Ga", "As", "Ga", "As", "Ga", "As", "Ga", "As", "Ga", "As", "Ga", "As", "Ga", "As", "Ga", "As", "Ga", "As", "Ga", "As", "Ga", "As", "Ga", "As", "Ga", "As", "Ga", "As", "Ga", "As", "Ga", "As", "Ga", "As", "Ga", "As", "Ga", "As", "Ga", "As", "Ga", "As", "Ga", "As", "As", "As", "As", "As", "Ga", "Ga", "Ga", "Ga", "Ga", "Ga", "As", "Ga", "As", "Ga", "As", "As", "As", "As", "Ga", "Ga", "As", "Ga", "Ru", "As", "Ru", "Ru", "Ru", "Ru", "Ru", "Ru", "Ru", "Ru", "Ta", "Ta", "Ta", "Ta", "Ta", "Ta", "Ta", "Ta", "Ta", "Ru", "Ru", "Ru", "Ru", "Ru", "Ru", "Ru", "Ru", "Ru", "Ta", "Ta", "Ta", "Ta", "Ta", "Ta", "Ta", "Ta", "Ta", "Ru", "Ru", "Ru", "Ru", "Ru", "Ru", "Ru", "Ru", "Ru", "Ta", "Ta", "Ta", "Ta", "Ta", "Ta", "Ta", "Ta", "Ta"], "cartesian_positions_angstrom": [[-10.652, 7.048, -17.12], [-6.863, 9.147, -16.968], [-1.81, 1.829, -17.162], [1.633, 4.426, -17.091], [-7.467, 6.154, -16.998], [-1.379, 4.954, -17.092], [-0.821, 8.084, -17.061], [-3.858, 8.685, -16.959], [-4.416, 5.581, -17.021], [3.596, 5.454, -15.664], [-9.333, 4.932, -15.463], [-8.885, 8.072, -15.45], [0.028, 3.011, -15.506], [-5.715, 7.434, -15.316], [-6.138, 4.314, -15.336], [0.48, 6.221, -15.408], [-3.002, 3.689, -15.39], [-2.557, 6.856, -15.334], [-10.697, 6.668, -14.133], [-1.65, 1.654, -14.179], [-7.184, 9.314, -13.943], [-7.515, 6.134, -13.957], [1.806, 4.23, -14.017], [-1.175, 4.927, -14.042], [-3.958, 8.777, -13.922], [-4.294, 5.592, -13.973], [-4.776, 2.573, -13.995], [-9.569, 5.004, -12.512], [3.539, 5.625, -12.602], [-9.179, 8.039, -12.487], [-2.503, 6.985, -12.5], [-5.889, 7.568, -12.416], [-1.981, 2.846, -11.983], [0.125, 4.262, -12.02], [-7.187, 4.528, -11.961], [-4.155, 4.126, -11.985], [-9.893, 7.231, -10.152], [-2.082, 6.911, -10.064], [-8.011, 11.589, -10.096], [-5.96, 7.057, -10.001], [-2.051, 1.534, -9.921], [0.037, 5.687, -10.021], [-8.011, 5.688, -9.896], [-4.076, 5.503, -9.875], [-2.056, 8.428, -8.068], [-9.973, 8.541, -8.043], [-6.024, 8.531, -8.031], [-7.986, 10.003, -8.132], [-1.979, 2.882, -7.937], [0.034, 4.264, -8.014], [-8.019, 4.217, -7.984], [-4.058, 4.141, -7.915], [-8.019, 5.671, -6.015], [-6.015, 7.088, -6.015], [-4.01, 5.671, -6.015], [-2.005, 7.088, -6.015], [0.0, 0.0, -6.015], [-10.024, 7.088, -6.015], [0.0, 5.671, -6.015], [-2.005, 1.418, -6.015], [-6.015, 8.506, -4.01], [-8.019, 4.253, -4.01], [-6.015, 2.835, -4.01], [-4.01, 4.253, -4.01], [2.005, 2.835, -4.01], [-8.019, 9.924, -4.01], [-2.005, 2.835, -4.01], [0.0, 4.253, -4.01], [-8.019, 5.671, -2.005], [-6.015, 7.088, -2.005], [-4.01, 5.671, -2.005], [-2.005, 7.088, -2.005], [-12.029, 5.671, -2.005], [-10.024, 7.088, -2.005], [0.0, 5.671, -2.005], [-2.005, 1.418, -2.005], [-6.015, 8.506, 0.0], [-8.019, 4.253, 0.0], [-6.015, 2.835, 0.0], [-4.01, 4.253, 0.0], [2.005, 2.835, 0.0], [-8.019, 9.924, 0.0], [-2.005, 2.835, 0.0], [0.0, 4.253, 0.0], [-8.019, 5.671, 2.005], [-6.015, 7.088, 2.005], [-4.01, 5.671, 2.005], [-2.005, 7.088, 2.005], [0.0, 0.0, 2.005], [-10.024, 7.088, 2.005], [0.0, 5.671, 2.005], [-2.005, 1.418, 2.005], [-6.015, 8.506, 4.01], [-8.019, 4.253, 4.01], [-6.015, 2.835, 4.01], [-4.01, 4.253, 4.01], [-10.024, 8.506, 4.01], [-8.019, 9.924, 4.01], [-2.005, 2.835, 4.01], [0.0, 4.253, 4.01], [-8.019, 5.671, 6.015], [-6.015, 7.088, 6.015], [-4.01, 5.671, 6.015], [-2.005, 7.088, 6.015], [0.0, 0.0, 6.015], [-10.024, 7.088, 6.015], [0.0, 5.671, 6.015], [-2.005, 1.418, 6.015], [-8.045, 4.123, 7.866], [-3.978, 4.255, 8.017], [-8.061, 9.863, 8.018], [0.038, 4.376, 8.157], [-1.929, 2.914, 7.993], [-6.066, 8.469, 8.006], [-1.986, 8.503, 8.024], [-10.075, 8.483, 8.059], [-8.011, 5.518, 9.775], [-8.157, 11.3, 9.97], [-6.036, 6.941, 9.911], [-3.912, 5.675, 10.016], [-10.014, 6.898, 9.974], [-0.033, 6.082, 10.064], [-1.876, 1.649, 10.074], [-2.119, 7.36, 10.199], [-7.62, 4.35, 11.953], [-3.776, 4.189, 12.067], [-6.59, 7.444, 12.217], [-0.601, 2.343, 12.248], [3.137, 4.889, 12.336], [-9.638, 7.498, 12.331], [-1.888, 8.385, 12.592], [-0.609, 6.253, 12.646], [-5.419, 5.382, 13.45], [-4.682, 8.453, 13.622], [-1.782, 4.08, 13.614], [1.744, 6.566, 13.776], [-8.257, 5.875, 13.811], [1.256, 3.636, 13.829], [-7.818, 8.913, 13.88], [-11.379, 6.263, 13.906], [-2.979, 6.478, 14.301], [-3.982, 2.919, 14.513], [-6.805, 3.83, 14.94], [-6.325, 7.001, 15.093], [-5.917, 10.148, 15.136], [-0.195, 5.488, 15.138], [-0.718, 2.369, 15.198], [-9.535, 7.642, 15.316], [2.918, 5.01, 15.507], [-5.027, 5.0, 16.486], [-2.118, 4.347, 16.58], [-4.534, 8.165, 16.672], [-1.63, 7.473, 16.587], [1.285, 7.012, 16.675], [-8.062, 5.7, 16.768], [-7.476, 8.759, 16.834], [0.887, 3.688, 16.814], [-11.046, 6.198, 16.901], [-5.796, 10.075, 18.322], [-6.289, 6.87, 18.278], [-6.775, 3.764, 18.164], [2.9, 4.994, 18.332], [-9.425, 7.784, 18.414], [-0.295, 5.563, 18.197], [-0.771, 2.194, 18.232], [-3.339, 6.234, 18.104], [-3.856, 3.137, 18.104], [-8.055, 5.636, 19.866], [-4.52, 8.133, 19.848], [-5.071, 4.993, 19.856], [-11.074, 6.181, 19.873], [-7.417, 8.744, 19.866], [1.301, 6.946, 19.779], [0.826, 3.729, 19.787], [-1.592, 7.488, 19.766], [-2.109, 4.34, 19.76], [-5.856, 10.119, 21.504], [-6.387, 6.886, 21.492], [-6.791, 3.683, 21.396], [2.895, 4.937, 21.116], [-9.454, 7.568, 21.374], [-0.239, 5.567, 21.354], [-0.714, 2.32, 21.273], [-3.295, 6.212, 21.394], [-3.78, 3.072, 21.4]]}, "structure_relaxed_in_r2scan": {"lattice_angstrom": [[4.01, 5.671, 0.0], [-12.029, 5.671, 0.0], [2.864, 2.005, 39.944]], "species": ["Ru", "Ru", "Ru", "Ru", "Ru", "Ru", "Ru", "Ru", "Ru", "Ta", "Ta", "Ta", "Ta", "Ta", "Ta", "Ta", "Ta", "Ta", "Ru", "Ru", "Ru", "Ru", "Ru", "Ru", "Ru", "Ru", "Ru", "Ga", "As", "Ga", "Ga", "Ga", "Ga", "As", "As", "As", "As", "As", "Ga", "As", "As", "Ga", "Ga", "Ga", "Ga", "Ga", "Ga", "As", "Ga", "As", "As", "As", "Ga", "As", "Ga", "As", "Ga", "As", "Ga", "As", "Ga", "As", "Ga", "As", "Ga", "As", "Ga", "As", "Ga", "As", "Ga", "As", "Ga", "As", "Ga", "As", "Ga", "As", "Ga", "As", "Ga", "As", "Ga", "As", "Ga", "As", "Ga", "As", "Ga", "As", "Ga", "As", "Ga", "As", "Ga", "As", "Ga", "As", "Ga", "As", "Ga", "As", "Ga", "As", "Ga", "As", "Ga", "As", "As", "As", "As", "As", "Ga", "Ga", "Ga", "Ga", "Ga", "Ga", "As", "Ga", "As", "Ga", "As", "As", "As", "As", "Ga", "Ga", "As", "Ga", "Ru", "As", "Ru", "Ru", "Ru", "Ru", "Ru", "Ru", "Ru", "Ru", "Ta", "Ta", "Ta", "Ta", "Ta", "Ta", "Ta", "Ta", "Ta", "Ru", "Ru", "Ru", "Ru", "Ru", "Ru", "Ru", "Ru", "Ru", "Ta", "Ta", "Ta", "Ta", "Ta", "Ta", "Ta", "Ta", "Ta", "Ru", "Ru", "Ru", "Ru", "Ru", "Ru", "Ru", "Ru", "Ru", "Ta", "Ta", "Ta", "Ta", "Ta", "Ta", "Ta", "Ta", "Ta"], "cartesian_positions_angstrom": [[-10.846, 7.083, -17.102], [-6.885, 8.996, -16.991], [-1.793, 1.799, -17.126], [1.695, 4.388, -17.046], [-7.34, 5.989, -16.992], [-1.344, 4.959, -17.087], [-0.809, 8.072, -17.046], [-3.851, 8.618, -16.958], [-4.332, 5.528, -17.028], [3.61, 5.423, -15.598], [-9.349, 4.888, -15.538], [-8.898, 7.981, -15.509], [0.044, 3.003, -15.453], [-5.692, 7.341, -15.3], [-6.116, 4.249, -15.345], [0.518, 6.192, -15.441], [-2.96, 3.659, -15.436], [-2.531, 6.821, -15.327], [-10.695, 6.612, -14.102], [-1.64, 1.64, -14.129], [-7.203, 9.279, -13.941], [-7.545, 6.081, -13.972], [1.802, 4.19, -13.947], [-1.161, 4.933, -14.015], [-3.968, 8.759, -13.907], [-4.238, 5.511, -13.997], [-4.744, 2.548, -14.004], [-9.558, 4.933, -12.546], [3.566, 5.593, -12.581], [-9.166, 7.982, -12.511], [-2.467, 7.014, -12.49], [-5.989, 7.589, -12.409], [-1.871, 2.836, -11.926], [0.156, 4.284, -11.988], [-7.218, 4.515, -11.946], [-4.025, 4.051, -11.985], [-9.913, 7.257, -10.135], [-2.106, 6.865, -10.052], [-8.013, 11.569, -10.077], [-5.978, 7.037, -10.005], [-2.028, 1.527, -9.873], [0.054, 5.697, -10.021], [-8.058, 5.689, -9.896], [-4.116, 5.44, -9.911], [-2.063, 8.415, -8.078], [-9.983, 8.552, -8.024], [-6.021, 8.518, -8.034], [-7.981, 9.992, -8.117], [-1.975, 2.905, -7.922], [0.035, 4.284, -8.009], [-8.018, 4.218, -7.982], [-4.068, 4.141, -7.91], [-8.019, 5.671, -6.015], [-6.015, 7.088, -6.015], [-4.01, 5.671, -6.015], [-2.005, 7.088, -6.015], [0.0, 0.0, -6.015], [-10.024, 7.088, -6.015], [0.0, 5.671, -6.015], [-2.005, 1.418, -6.015], [-6.015, 8.506, -4.01], [-8.019, 4.253, -4.01], [-6.015, 2.835, -4.01], [-4.01, 4.253, -4.01], [2.005, 2.835, -4.01], [-8.019, 9.924, -4.01], [-2.005, 2.835, -4.01], [0.0, 4.253, -4.01], [-8.019, 5.671, -2.005], [-6.015, 7.088, -2.005], [-4.01, 5.671, -2.005], [-2.005, 7.088, -2.005], [-12.029, 5.671, -2.005], [-10.024, 7.088, -2.005], [0.0, 5.671, -2.005], [-2.005, 1.418, -2.005], [-6.015, 8.506, 0.0], [-8.019, 4.253, 0.0], [-6.015, 2.835, 0.0], [-4.01, 4.253, 0.0], [2.005, 2.835, 0.0], [-8.019, 9.924, 0.0], [-2.005, 2.835, 0.0], [0.0, 4.253, 0.0], [-8.019, 5.671, 2.005], [-6.015, 7.088, 2.005], [-4.01, 5.671, 2.005], [-2.005, 7.088, 2.005], [0.0, 0.0, 2.005], [-10.024, 7.088, 2.005], [0.0, 5.671, 2.005], [-2.005, 1.418, 2.005], [-6.015, 8.506, 4.01], [-8.019, 4.253, 4.01], [-6.015, 2.835, 4.01], [-4.01, 4.253, 4.01], [-10.024, 8.506, 4.01], [-8.019, 9.924, 4.01], [-2.005, 2.835, 4.01], [0.0, 4.253, 4.01], [-8.019, 5.671, 6.015], [-6.015, 7.088, 6.015], [-4.01, 5.671, 6.015], [-2.005, 7.088, 6.015], [0.0, 0.0, 6.015], [-10.024, 7.088, 6.015], [0.0, 5.671, 6.015], [-2.005, 1.418, 6.015], [-8.043, 4.111, 7.85], [-3.981, 4.268, 8.019], [-8.054, 9.868, 7.998], [0.034, 4.393, 8.162], [-1.937, 2.925, 7.989], [-6.068, 8.461, 8.006], [-1.976, 8.494, 8.027], [-10.076, 8.496, 8.046], [-8.03, 5.472, 9.786], [-8.154, 11.297, 9.954], [-6.064, 6.913, 9.898], [-3.9, 5.704, 10.03], [-10.011, 6.9, 9.939], [-0.015, 6.132, 10.099], [-1.859, 1.67, 10.082], [-2.111, 7.395, 10.216], [-7.712, 4.27, 11.92], [-3.72, 4.26, 12.098], [-6.541, 7.538, 12.177], [-0.597, 2.492, 12.217], [3.161, 4.865, 12.238], [-9.661, 7.446, 12.288], [-1.825, 8.494, 12.649], [-0.626, 6.34, 12.78], [-5.441, 5.446, 13.404], [-4.693, 8.436, 13.665], [-1.738, 4.165, 13.678], [1.778, 6.567, 13.75], [-8.255, 5.81, 13.779], [1.255, 3.663, 13.79], [-7.86, 8.908, 13.814], [-11.417, 6.252, 13.847], [-3.131, 6.33, 14.515], [-3.955, 2.982, 14.554], [-6.78, 3.779, 14.898], [-6.378, 6.988, 15.1], [-5.968, 10.116, 15.12], [-0.107, 5.534, 15.276], [-0.674, 2.419, 15.22], [-9.555, 7.551, 15.195], [2.907, 5.023, 15.42], [-5.002, 4.995, 16.445], [-2.073, 4.457, 16.616], [-4.603, 8.198, 16.693], [-1.609, 7.564, 16.606], [1.344, 7.156, 16.725], [-8.115, 5.657, 16.759], [-7.687, 8.77, 16.818], [1.163, 3.546, 16.813], [-11.134, 6.146, 16.851], [-5.908, 10.011, 18.319], [-6.354, 6.882, 18.294], [-6.799, 3.806, 18.142], [2.822, 5.156, 18.326], [-9.443, 7.514, 18.353], [-0.169, 5.597, 18.22], [-0.683, 2.383, 18.252], [-3.315, 6.293, 18.071], [-3.842, 3.244, 18.109], [-8.089, 5.553, 19.848], [-4.585, 8.14, 19.829], [-5.088, 5.065, 19.888], [-11.124, 6.161, 19.829], [-7.715, 8.836, 19.841], [1.34, 7.196, 19.762], [1.182, 3.537, 19.796], [-1.597, 7.604, 19.785], [-2.088, 4.502, 19.763], [-5.949, 10.017, 21.5], [-6.481, 6.986, 21.505], [-6.827, 3.728, 21.388], [2.848, 5.129, 21.17], [-9.462, 7.44, 21.45], [-0.16, 5.606, 21.212], [-0.645, 2.454, 21.231], [-3.284, 6.284, 21.373], [-3.763, 3.173, 21.381]]}}], "notes_on_the_results": {"notes": ["the search could add or remove atoms at the chemical potentials given, as if from a reservoir, and the interface energy includes what that gained; had the two crystals been their only source, with pure elements left over, the same cells would give 0.96 J/m², or less if those elements reacted in turn", "the learned potential has this contact's own cell up to 4% from r²SCAN's, so its choice of cells, and the strain energy that the interface energy rests on, are less sure", "the calculated gap is 0.2 to 0.4 eV narrower than the measured one"]}, "run_times": ["structure search with the learned potential PET-MAD, 8 runs (166 to 250 atoms): 564 to 1,117 s each on 16 vCPUs (AMD EPYC, Intel Xeon).", "r²SCAN relaxation in our DFT code, 4 runs (185 to 250 atoms): 719 to 1,303 s each on 60 vCPUs (AMD EPYC).", "r²SCAN single point in our DFT code (201 atoms): 954 s on 60 vCPUs (AMD EPYC).", "r²SCAN single point in our DFT code, 3 runs (185 to 250 atoms): 145 to 280 s each on 60 vCPUs (AMD EPYC, Intel Xeon)."]}